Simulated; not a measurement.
{"formula": "SrAg2ZrF8", "space_group": "Pmmm", "property": "orbital make-up of the electronic states", "method": {"name": "r²SCAN, with Löwdin's projections of the states", "program": "our DFT code", "known_error": "In our tests on 61 crystals, our DFT code and VASP agreed within 0.05 eV on a centre and 1 point on a share nine times in ten, but another choice of orbitals often changes a share by 10 to 60% of itself, and typically moves a centre by 0.1 eV, or by 0.3 for an early metal's d and 0.7 for a metal's p."}, "notes": ["Our DFT code projects the states on free atoms' orbitals, made orthogonal by Löwdin's method, and our own script averages over energy, so counts and shares are approximate.", "A shell's centre is the mean energy of the middle 80% of its filled states, over all its element's atoms, and its marks are the means around their 10% and 90% points. Its count includes its share of the bonds, so a formally empty shell has one too.", "What a shell has below the lowest energy that is counted, as in the 2s bands of N, O and F, is left out, so its count can be short.", "Energies are from the valence-band top, and states are counted down to −12 eV. A shell may have gaps between its marks, so its centre is a mean and needn't be a level. Weight in a distant band can pull a mark far out, and the centre too.", "The shares of the highest filled and the lowest empty state are means over any states that are degenerate with them. Those within 0.3 eV can differ, since a flatter band nearby can outweigh that state.", "The empty d shell of Sr is projected on for the shares, and not for the counts.", "The d shell of Sr is wide enough to take in part of the neighbours' states, so its weight in the filled states can be too high.", "The remaining notes are on the crystal's structure and ground state.", "r²SCAN puts Cu's and Ag's filled d levels too high, so such a compound's gap is typically 1 to 2 eV too narrow, and can close."], "caution": "Some of these results are doubtful; see the notes after them.", "values": {"filled_shells": {"Ag 4d": {"electrons_per_atom": 10.0, "centre_eV": -0.67, "lower_mark_eV": -2.2, "upper_mark_eV": -0.3}, "Zr 4d": {"electrons_per_atom": 1.4, "centre_eV": -5.7, "lower_mark_eV": -6.2, "upper_mark_eV": -3.7}, "F 2p": {"electrons_per_atom": 5.6, "centre_eV": -4.13, "lower_mark_eV": -5.8, "upper_mark_eV": -2.7}}, "shares_within_0.3_eV_of_the_valence_band_top_percent": {"Ag 4d": 80, "F 2p": 19, "the rest": 1}, "shares_within_0.3_eV_of_the_conduction_band_bottom_percent": {"Zr 4d": 13, "F 2p": 4, "the rest": 83}, "shares_of_the_highest_filled_state_percent": {"Ag 4d": 77, "F 2p": 23}, "shares_of_the_lowest_empty_state_percent": {"Zr 4d": 9, "F 2p": 2, "the rest": 89}}, "structure": {"cell": {"a": 3.824, "b": 5.863, "c": 7.816}, "sites": [["Ag", "2q", 0, 0, 0.2437], ["Sr", "1f", 0.5, 0.5, 0], ["Zr", "1h", 0.5, 0.5, 0.5], ["F", "2m", 0, 0.2518, 0], ["F", "2n", 0, 0.3037, 0.5], ["F", "4v", 0.5, 0.285, 0.2909]], "relaxed_in": "r²SCAN", "starting_structure": "a calculated one from the Alexandria database"}, "ground_state": {"method": "r²SCAN", "program": "our DFT code", "energy_above_hull_meV_per_atom": 70, "magnetic_order": "none"}, "notes_on_the_results": {"notes": ["The rest of the states lies in shells that aren't named, such as most elements' outer s, or in no orbital, as between the atoms. At the conduction-band bottom it is so large that the named shells are a poor description. Most metals' empty p shells aren't projected on, so their neighbours' counts and shares take in part of that weight."]}, "run_times": {"this_property": ["Our DFT code, r²SCAN single point with density of states, 2 runs (12 atoms, 140 k-points, 1,050-point k-mesh for the density of states): 15 to 17 s each on 16 vCPUs (AMD EPYC).", "Of these, the runs added for the analysis of the shells (methods run: r²SCAN) used 4.5 vCPU-minutes.", "Of these, the runs added for the analysis of the band edges (methods run: r²SCAN) used 4.0 vCPU-minutes.", "A calculation may also rest on runs that weren't added for it."]}}